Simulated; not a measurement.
{"material": "amorphous Ge₄₂Se₃₀S₂₈", "family": "infrared chalcogenide glasses", "design": {"base": "Ge", "second": "Se", "second_percent": 30, "third": "S", "third_percent": 28, "fourth": null, "fourth_percent": 0}, "nominal_atomic_percent": {"Ge": 42.0, "S": 28.0, "Se": 30.0}, "method": "One cell of this glass, which learned potentials quenched from the melt and DFT then relaxed. One cell's values scatter about the glass's. The melts were cooled under a load, which was chosen to bring six trial glasses near their measured densities. So fast a quench leaves more disorder than a real glass has, and the composition may really crystallise or unmix. VASP then calculated the cells in r²SCAN+rVV10 at one k-point, without spin. A cell counts as relaxed if no force is over 0.15 eV/Å. A learned potential proposes how the ions follow a strain or a field, and directions in which it slides are pinned. That can leave one cell's modulus a fifth too high. The moduli are Voigt's averages, an upper bound. Neighbours are counted within 0.4 Å of the sum of their covalent radii but not across four-membered rings, and their means are over the atoms. The mean bond length averages each kind of bond's median. The formation energy is from the elements' crystals and molecules, whose runs had their own cutoff and k-meshes, with no correction. The electrons' responses are plain r²SCAN's. The spectrum is of independent electrons on a finer mesh, with the empty bands raised by HSE06's shift. Tauc's line is fitted where α is 100,000 to 400,000 per cm. The index is at 1550 nm, from that spectrum alone. The index leaves out the defects' absorption, below the Tauc gap or under 0.25 eV in r²SCAN. A nearly gapless cell's index can be a fifth from the others'.", "check_against_measurements": {"summary": "Against measurements on chalcogenide films and glasses, this method's mean error, and its root-mean-square error in a change, were: density 3% low and 4% (32 cases, and 1 with no value); Young's modulus 14% low and 20% (32 cases); index 7% high and 11% (18 cases); dielectric constant κ 4% high and 24% (8 cases, and 2 with no value); Tauc gap 22% low and 29% (27 cases). Over amorphous materials of all sorts, they were 1% high and 2% for 50 bond lengths, and 1% high and 13% for 53 coordination numbers. Between like materials the Tauc gap did no better than predicting no change. There were too few cases to judge dielectric constant κ. No formation energy or thermal conductivity was compared.", "properties": {"density": {"bar": "met", "least_change_taken_as_resolved": "10%"}, "Young's modulus": {"bar": "missed, with an error in a change of 20%, against a bar of 13% and 44% for predicting no change", "least_change_taken_as_resolved": "22%"}, "refractive index": {"bar": "missed, with an error in a change of 11%, against a bar of 3.5% and 22% for predicting no change", "least_change_taken_as_resolved": "13%"}, "mean bond length": {"bar": "missed, with an error in a change of 2.7% among films, against a bar of 2% and 22% for predicting no change", "least_change_taken_as_resolved": "4%"}, "mean coordination number": {"bar": "missed, with an error in a change of 13% (15% among films), against a bar of 10% and 69% for predicting no change", "least_change_taken_as_resolved": "17%"}}, "failed": {"Tauc gap, between like materials": "an error in a change of 29%, against a bar of 9% and 24% for predicting no change"}}, "atoms_in_the_cell": {"Ge": 42, "S": 28, "Se": 30}, "density_g_per_cm3": 3.985, "youngs_modulus_gpa": 24.57, "mean_coordination": 2.76, "mean_bond_length_angstrom": 2.362, "formation_energy_ev_per_atom": -0.205, "bulk_modulus_gpa": 17.285, "shear_modulus_gpa": 9.726, "failures": [], "structure_from_the_learned_potential": {"cubic_cell_side_angstrom": 13.743, "positions_angstrom": {"Ge": [[2.555, 5.641, 11.776], [9.647, 4.044, 0.75], [0.484, 9.184, 1.729], [8.884, 6.953, 3.081], [11.731, 12.557, 6.756], [13.405, 11.658, 9.597], [10.636, 4.979, 8.757], [10.567, 8.875, 11.372], [9.334, 2.76, 11.279], [9.71, 0.409, 4.602], [11.007, 9.509, 3.166], [13.047, 9.393, 12.213], [3.134, 8.914, 12.266], [6.176, 1.097, 11.525], [9.157, 13.24, 1.459], [3.539, 3.874, 8.024], [5.192, 9.029, 6.284], [9.684, 6.542, 12.006], [4.99, 1.194, 8.054], [0.703, 1.53, 13.193], [0.492, 5.246, 8.125], [3.815, 4.555, 4.267], [5.965, 4.473, 0.541], [0.505, 12.623, 4.205], [9.157, 4.448, 3.23], [2.679, 3.54, 1.625], [1.744, 12.042, 13.024], [3.406, 10.844, 3.79], [6.88, 10.009, 3.357], [3.564, 5.752, 6.436], [8.889, 12.565, 11.205], [12.124, 8.486, 7.921], [11.841, 2.573, 6.834], [1.73, 10.75, 7.166], [5.968, 12.108, 8.407], [11.533, 6.59, 5.519], [12.344, 6.389, 1.835], [12.564, 1.742, 2.451], [6.646, 10.063, 11.074], [4.891, 1.598, 3.44], [11.046, 1.06, 12.376], [6.166, 7.033, 12.077]], "S": [[11.439, 5.016, 3.577], [4.785, 13.49, 9.799], [5.017, 5.064, 12.089], [9.779, 5.538, 6.845], [0.939, 3.638, 0.288], [12.527, 10.138, 0.737], [7.853, 11.314, 9.185], [12.975, 2.003, 11.613], [5.787, 3.558, 4.334], [11.056, 5.072, 13.021], [0.063, 9.482, 9.235], [10.808, 2.053, 0.825], [6.916, 10.244, 5.607], [2.975, 7.513, 10.547], [10.388, 7.838, 1.563], [9.786, 8.124, 4.843], [2.867, 10.865, 11.335], [1.876, 4.171, 9.589], [9.596, 12.545, 6.137], [1.57, 11.07, 2.503], [6.825, 7.809, 10.175], [13.427, 4.127, 6.332], [0.031, 0.249, 1.121], [6.215, 13.61, 6.747], [8.934, 5.02, 10.263], [11.385, 2.879, 8.996], [7.914, 6.551, 13.402], [11.391, 12.321, 8.915]], "Se": [[13.051, 10.885, 5.701], [7.795, 0.592, 3.252], [1.739, 7.846, 0.206], [13.155, 0.694, 6.405], [13.032, 11.903, 11.898], [3.454, 8.676, 4.683], [5.205, 8.703, 13.444], [10.017, 8.744, 9.063], [6.627, 7.723, 2.846], [2.318, 2.647, 3.823], [6.971, 12.855, 12.707], [8.823, 10.127, 12.424], [2.481, 0.485, 12.108], [5.676, 3.307, 8.873], [2.941, 1.802, 7.049], [9.822, 2.563, 5.614], [5.187, 11.379, 2.367], [4.567, 2.299, 0.871], [8.828, 10.792, 2.324], [12.566, 6.289, 9.495], [11.351, 13.328, 3.096], [8.069, 1.332, 9.843], [5.651, 6.781, 6.918], [2.846, 12.485, 5.395], [7.801, 2.93, 13.29], [1.6, 6.992, 6.96], [3.368, 5.729, 2.236], [4.433, 10.24, 8.21], [1.476, 12.715, 8.633], [13.627, 7.852, 3.553]]}}, "structure_relaxed_by_dft": {"cubic_cell_side_angstrom": 13.807, "positions_angstrom": {"Ge": [[2.962, 5.519, 12.156], [9.712, 4.119, 0.749], [0.422, 9.449, 1.754], [8.873, 7.126, 2.968], [11.707, 12.652, 6.74], [13.436, 11.618, 9.532], [10.748, 5.035, 8.719], [10.662, 8.898, 11.356], [9.453, 2.78, 11.303], [9.669, 0.393, 4.513], [11.071, 9.593, 3.236], [13.122, 9.433, 12.276], [3.118, 8.874, 12.366], [6.36, 1.114, 11.517], [9.147, 13.2, 1.323], [3.648, 3.973, 8.619], [5.091, 9.117, 6.242], [9.842, 6.567, 12.034], [5.015, 1.247, 8.147], [0.734, 1.531, 13.28], [0.522, 4.723, 7.985], [3.838, 4.358, 4.643], [6.132, 4.541, 0.449], [0.423, 12.902, 4.298], [9.062, 4.635, 3.146], [2.762, 3.517, 1.8], [1.647, 11.996, 13.079], [3.307, 11.019, 3.791], [6.783, 10.139, 3.287], [3.539, 5.676, 6.801], [9.013, 12.481, 11.306], [12.236, 8.381, 7.914], [11.762, 2.636, 6.638], [1.73, 10.821, 7.14], [5.953, 12.164, 8.451], [11.558, 6.529, 5.474], [12.348, 6.592, 1.756], [12.65, 1.708, 2.446], [6.641, 10.077, 11.079], [4.965, 1.503, 3.442], [11.236, 1.176, 12.473], [6.338, 7.068, 12.072]], "S": [[11.366, 5.105, 3.393], [4.867, 13.557, 9.899], [5.4, 5.019, 11.987], [9.78, 5.603, 6.843], [0.972, 3.563, 0.494], [12.52, 10.291, 0.673], [7.843, 11.328, 9.217], [13.141, 2.148, 11.668], [5.837, 3.369, 4.521], [11.203, 5.166, 13.167], [0.118, 9.46, 9.21], [10.887, 2.156, 0.869], [6.797, 10.376, 5.548], [2.888, 7.387, 10.754], [10.415, 8.026, 1.486], [9.764, 8.183, 4.787], [2.929, 10.865, 11.468], [2.48, 3.949, 10.515], [9.559, 12.656, 6.132], [1.462, 11.366, 2.536], [6.932, 7.877, 10.152], [13.127, 4.251, 5.979], [13.548, 0.165, 0.908], [6.14, 13.669, 6.791], [9.087, 5.075, 10.309], [11.424, 2.898, 8.848], [8.073, 6.625, 13.444], [11.401, 12.28, 8.889]], "Se": [[13.085, 11.05, 5.644], [7.803, 0.582, 3.086], [1.934, 8.104, 0.568], [13.141, 0.743, 6.541], [13.034, 11.922, 11.826], [3.318, 8.837, 4.674], [5.231, 8.599, 13.485], [10.129, 8.817, 9.049], [6.587, 7.835, 2.817], [2.392, 2.468, 3.939], [7.081, 12.923, 12.806], [8.85, 10.106, 12.435], [2.532, 0.387, 12.333], [5.954, 3.292, 8.83], [2.882, 1.978, 7.475], [9.709, 2.552, 5.491], [5.067, 11.465, 2.291], [4.637, 2.389, 0.855], [8.73, 10.832, 2.196], [12.695, 6.245, 9.354], [11.377, 13.365, 3.106], [8.282, 1.253, 9.886], [5.634, 6.859, 6.767], [2.824, 12.646, 5.447], [7.918, 2.923, 13.343], [1.501, 6.792, 6.865], [3.372, 5.646, 2.615], [4.388, 10.298, 8.237], [1.435, 12.766, 8.636], [13.528, 8.155, 3.604]]}}, "run_times": ["melt and quench on a learned NEP in LAMMPS, and an anneal on PET-MAD-S 1.6, 6 runs (100 atoms): 798 to 844 s each on 4 vCPUs (Intel Xeon).", "r²SCAN+rVV10 relaxation in VASP, 6 runs (100 atoms): 293 to 1,747 s each on 16 vCPUs (AMD EPYC, Intel Xeon).", "r²SCAN response to a field in VASP, 4 runs (100 atoms): 1,141 to 2,170 s each on 16 vCPUs (AMD EPYC, Intel Xeon).", "r²SCAN+rVV10 force constants in VASP, 4 runs (100 atoms): 438 to 582 s each on 16 vCPUs (AMD EPYC, Intel Xeon).", "r²SCAN+rVV10 elastic constants in VASP, 6 runs (100 atoms): 579 to 1,193 s each on 16 vCPUs (AMD EPYC, Intel Xeon).", "HSE06 levels in VASP, 4 runs (100 atoms): 145 to 200 s each on 16 vCPUs (AMD EPYC).", "r²SCAN optical spectrum in VASP, 4 runs (100 atoms): 390 to 943 s each on 16 vCPUs (AMD EPYC, Intel Xeon)."]}